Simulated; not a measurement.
{"formula": "Pd12Cu6Se", "space_group": "R-3", "property": "electric field gradients and quadrupole couplings", "method": {"name": "r²SCAN", "program": "dft", "known_error": "In our tests on 74 crystals, 83 quadrupole couplings of various elements lay typically 10% from the measured ones, and within 25% four times in five, though small ones can be far off."}, "notes": ["The gradients are for atoms at rest. Vzz is the tensor's principal value of largest size. A coupling is the size of eQVzz/h, for the isotope's tabulated quadrupole moment Q (Stone, IAEA, INDC(NDS)-0833, 2021). A site's number counts its element's sites in the structure's order."], "caution": "Some of these results are doubtful; see the notes after them.", "structure": {"cell": {"a": 11.797, "c": 6.654}, "sites": [["Pd", "18f", 0.0137, 0.143, 0.6624], ["Pd", "18f", 0.066, 0.5603, 0.6716], ["Cu", "18f", 0.0337, 0.2803, 0.3315], ["Se", "3a", 0, 0, 0]], "relaxed_in": "r²SCAN", "starting_structure": "a calculated one from the Alexandria database"}, "values": {"sites": {"Pd1": {"Vzz_1e21_V_per_m2": null}, "Pd2": {"Vzz_1e21_V_per_m2": null}, "Cu": {"Vzz_1e21_V_per_m2": 0.53, "asymmetry": 0.82, "Vzz_axis": "at 53° to its shortest bond (to Pd)", "isotope": "63Cu", "quadrupole_coupling_size_MHz": 2.79, "highest_NQR_line_MHz": 1.55}, "Se": {"Vzz_1e21_V_per_m2": 4.2, "asymmetry": 0.0}}}, "ground_state": {"method": "r²SCAN", "program": "dft", "energy_above_hull_meV_per_atom": 60, "magnetic_order": "none"}, "notes_on_the_results": {"notes": ["In 10²¹ V/m², Vzz comes out as +3.07 (asymmetry 0.92) at Pd1 and +2.88 (asymmetry 0.79) at Pd2. That isn't given as a value, since it's what is left of large parts that cancel, on which our codes have disagreed.", "By Löwdin's projections, Cu's d orbitals hold 9.78 electrons, and dxy + dx²−y² − (dxz + dyz)/2 − dz² is 0.00, with z along the axis of Vzz. These counts move charge from anions to cations, so they compare only between sites with like neighbours, and to about 0.03 electron. A positive imbalance makes Vzz more positive, but uneven p orbitals, which aren't counted, often outweigh it.", "At Se, a coarser mesh of k-points may change the gradient by up to a quarter, or by 0.04 × 10²¹ V/m² where it is small.", "Where the asymmetry is near 1, Vzz's sign and axis say little."]}, "run_times": {"this_property": ["r²SCAN single point with electric field gradients, 2 runs (19 atoms): 30 s (392 k-points) and 1.9 min (864 k-points) on 16 vCPUs (Intel Xeon).", "r²SCAN single point (19 atoms, 392 k-points): 79 s on 16 vCPUs (Intel Xeon).", "Together these used 60 vCPU-minutes."]}}